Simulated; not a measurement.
{"formula": "HfNiCuSi2", "space_group": "I-4m2", "property": "surface energy and work function", "of": {"face": "(1 0 1)", "terminations": ["half a plane of Hf, with Ni at 0.87 Å beneath it as cut", "half a plane of Hf, with Cu at 0.87 Å beneath it as cut"]}, "method": {"name": "r²SCAN on a slab", "program": "dft", "known_error": "In our r²SCAN tests, work functions were 0.2 eV too low on average and up to 0.7 (37 faces of 16 crystals), and five elements' mean surface energies within 21% of measurement; compounds' are untested."}, "notes": ["The slab has no spin, so any moment that Ni would take up at the face is left out.", "The surface stress is rough: in our test on one face of a metal, it went from 0.8 to 1.9 N/m with the mesh and the thickness.", "The cut leaves half of one plane on each side, and a face that ends in a whole plane can have very different values.", "The cut breaks 20.4 Hf–Si (2.86 Å), 10.2 Hf–Cu (3.10 Å), 10.2 Hf–Ni (3.10 Å), 10.2 Ni–Cu (2.62 Å), 5.1 Cu–Si (2.29 Å), 5.1 Hf–Hf (3.71 Å) and 5.1 Ni–Si (2.29 Å) bonds per nm², for the two new faces together.", "The slab's two sides differ, so its energy and stress are their means, and any pair of numbers is in the order of the terminations.", "The slab is bare and stoichiometric. A learned potential (PET-OMat) chose its cut and starting positions, from which r²SCAN relaxed it, with its middle held. A reconstruction may have been missed, and no other thickness was tried.", "The values leave out spin–orbit coupling."], "structure": {"cell": {"a": 3.706, "c": 9.927}, "sites": [["Hf", "2a", 0, 0, 0], ["Ni", "2c", 0, 0.5, 0.25], ["Cu", "2d", 0, 0.5, 0.75], ["Si", "4e", 0, 0, 0.3848]], "relaxed_in": "r²SCAN", "starting_structure": "a guess, made by putting other elements into another crystal's structure, and relaxing or resizing it with learned potentials", "slab": {"atoms": 50, "thickness_A": 17.4, "surface_cell": {"a": 3.71, "b": 10.6, "gamma": 90.0}}}, "values": {"mean_surface_energy_J_per_m2": 2.2, "work_function_eV": [4.0, 3.97], "mean_tensile_surface_stress_averaged_over_directions_N_per_m": 1.2, "outer_atoms_move_out_from_slab_middle_A": [{"Hf": -0.34}, {"Hf": -0.34}]}, "ground_state": {"method": "r²SCAN", "program": "dft", "energy_above_hull_meV_per_atom": 0, "magnetic_order": "none"}, "notes_on_the_results": {"notes": ["Another cut of this face gives 2.17 J/m², as the mean of its two sides."]}, "run_times": {"this_property": ["The learned potential PET-OMat, first guess at the structure, which DFT may not use (5 atoms): 6 s on 4 vCPUs (Intel Xeon).", "The learned potential PET-OMat, screening and relaxations of candidate slabs, 3 runs (at most 112 atoms): from 26 s (1 face) to 2.1 min (12 faces) on 16 vCPUs (Intel Xeon), summing to 3.1 min.", "r²SCAN relaxation in a fixed cell, 6 runs (cell with vacuum): from 26 s (15 atoms, 100 k-points, 4 steps) to 4.1 min (50 atoms, 40 k-points, 5 steps) on 16 vCPUs, summing to 8.2 min.", "r²SCAN single point, 8 runs: from 29 s (15 atoms, 225 k-points, cell with vacuum) to 2.5 min (50 atoms, 90 k-points, cell with vacuum) on 16 vCPUs (AMD EPYC), summing to 8.4 min.", "r²SCAN single point, 3 runs (5 atoms): from 50 s (3,150 k-points) to 1.7 min (3,240 k-points) on 4 vCPUs (AMD EPYC), summing to 3.9 min.", "Together these used 5.5 vCPU-hours.", "These runs were for 6 cuts of its faces together."]}}